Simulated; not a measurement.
{"formula": "Y2NS", "space_group": "P6_3/mmc", "property": "orbital make-up of the electronic states", "method": {"name": "r²SCAN, with Löwdin's projections of the states", "program": "our DFT code", "known_error": "In our tests on 61 crystals, our DFT code and VASP agreed within 0.05 eV on a centre and 1 point on a share nine times in ten, but another choice of orbitals often changes a share by 10 to 60% of itself, and typically moves a centre by 0.1 eV, or by 0.3 for an early metal's d and 0.7 for a metal's p."}, "notes": ["Our DFT code projects the states on free atoms' orbitals, made orthogonal by Löwdin's method, and our own script averages over energy, so counts and shares are approximate.", "A shell's centre is the mean energy of the middle 80% of its filled states, over all its element's atoms, and its marks are the means around their 10% and 90% points. Its count includes its share of the bonds, so a formally empty shell has one too.", "What a shell has below the lowest energy that is counted, as in the 2s bands of N, O and F, is left out, so its count can be short.", "Energies are from the Fermi level, and states are counted down to −12 eV. A shell may have gaps between its marks, so its centre is a mean and needn't be a level. Weight in a distant band can pull a mark far out, and the centre too.", "Densities of states are of both spins, and are converged to about 5%, except beside narrow peaks and in dips. Those at the Fermi level are averaged over about 0.1 eV, so beside a steep edge they take in its tail.", "The rest of the states lies in shells that aren't named, such as most elements' outer s, or in no orbital, as between the atoms. Most metals' empty p shells aren't projected on, so their neighbours' counts and shares take in part of that weight.", "The d shell of Y is wide enough to take in part of the neighbours' states, so its weight in the filled states and at the Fermi level can be too high."], "caution": "The crystal's structure or ground state is in some doubt; see the notes after the results.", "structure": {"cell": {"a": 3.608, "c": 12.674}, "sites": [["Y", "4f", "1/3", "2/3", 0.6028], ["N", "2a", 0, 0, 0], ["S", "2c", "1/3", "2/3", 0.25]], "relaxed_in": "r²SCAN", "starting_structure": "a calculated one from the Open Quantum Materials Database"}, "values": {"filled_shells": {"Y 4d": {"electrons_per_atom": 1.7, "centre_eV": -3.41, "lower_mark_eV": -5.6, "upper_mark_eV": -0.3}, "N 2p": {"electrons_per_atom": 4.1, "centre_eV": -3.81, "lower_mark_eV": -4.7, "upper_mark_eV": -3.3}, "S 3p": {"electrons_per_atom": 4.7, "centre_eV": -4.68, "lower_mark_eV": -5.9, "upper_mark_eV": -3.3}}, "states_at_the_fermi_level_per_eV_per_atom": 0.37, "mean_states_per_eV_per_atom_in_ranges_from_the_fermi_level": {"−1.5 to 0 eV": 0.17, "−0.3 to 0 eV": 0.33, "0 to 0.3 eV": 0.36, "0 to 1.5 eV": 0.29}, "shares_at_the_fermi_level_percent": {"Y 4d": 87, "S 3p": 4, "N 2p": 4, "the rest": 4}, "states_at_the_fermi_level_per_eV_per_atom_of_its_element": {"Y 4d": 0.64, "N 2p": 0.059, "S 3p": 0.062}}, "ground_state": {"method": "r²SCAN", "program": "our DFT code", "energy_above_hull_meV_per_atom": 28, "magnetic_order": "none"}, "notes_on_the_results": {"notes": ["Within 1.5 eV of the Fermi level the density of states, per eV and atom and averaged over about 0.1 eV, is highest (0.55) at the upper end of that range. Unaveraged, it is under 0.002, as in a gap or a very light band, from about −2.38 to −1.28 eV.", "The remaining notes are on the crystal's structure and ground state.", "Another structure of this formula, one from Alexandria in space group R-3m, lies 19 meV per atom below the crystal."]}, "run_times": {"this_property": ["Our DFT code, r²SCAN single point with density of states (8 atoms, 363 k-points, 2,646-point k-mesh for the density of states): 21 s on 4 vCPUs (AMD EPYC)."]}}